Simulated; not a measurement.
{"formula": "LiTlOsBr6", "space_group": "P-31c", "property": "effective masses", "method": {"name": "r²SCAN+rVV10 without spin–orbit coupling or phonons, as the bare bands' conductivity masses, averaged over each edge's carriers at 300 K", "program": "The DFT code and BoltzTraP2 26.3.1"}, "notes": ["A carrier's mass is the harmonic mean over directions.", "The distance to the next band is the least at one k-point, among the states within 0.1 eV of the edge.", "The moments are held in their order, which a real crystal may have lost at 300 K. Another order, even of nearly the same energy, can halve or double a heavy mass.", "Values are capped at 50 mₑ. A heavier mass is only rough, and the interpolation's noise can make it far too light.", "Coordinates of k are in the reciprocal axes of the conventional cell.", "The remaining notes are on the crystal's structure and ground state.", "The ground state's two gaps alone don't show whether spin–orbit coupling has inverted the bands.", "Without a U, the gap in r²SCAN+rVV10 of a compound with moments on an open d shell can be several times too narrow.", "With spin–orbit coupling a gap in r²SCAN+rVV10 is usually too narrow, unless the bands are inverted, so it needn't be nearer the real one than the gap without.", "The magnetic orders were compared without spin–orbit coupling, which is strong on Os, and can change which is lowest.", "r²SCAN+rVV10 can choose the wrong magnetic order, or give one to a crystal that really has none."], "caution": "Some of these results are doubtful; see the notes after them.", "values": {"electron_mass_mₑ": 18, "electron_masses_by_direction_mₑ": {"in the ab plane": 14, "along c": 39}, "electron_density_of_states_mass_mₑ": 14, "effective_density_of_conduction_states_at_300_K_per_cm3": 1.3e+21, "conduction_bottom_at": "A", "distance_to_the_next_conduction_band_of_its_spin_eV": 0.0, "hole_mass_mₑ": 13, "hole_masses_by_direction_mₑ": {"in the ab plane": 8.5, "along c": "over 50"}, "hole_density_of_states_mass_mₑ": 9.8, "effective_density_of_valence_states_at_300_K_per_cm3": 7.7e+20, "valence_top_at": "near k = (0.66, −0.33, 0.26)", "distance_to_the_next_valence_band_of_its_spin_eV": 0.35}, "structure": {"cell": {"a": 6.758, "c": 13.608}, "sites": [["Li", "2c", "1/3", "2/3", 0.25], ["Tl", "2b", 0, 0, 0], ["Os", "2d", "2/3", "1/3", 0.25], ["Br", "12i", 0.0205, 0.3847, 0.6425]], "relaxed_in": "r²SCAN+rVV10", "starting_structure": "a calculated one from the Alexandria database"}, "ground_state": {"method": "r²SCAN+rVV10", "program": "dft", "energy_above_hull_meV_per_atom": 64, "magnetic_order": "antiferromagnetic"}, "notes_on_the_results": {"notes": ["Spin–orbit coupling, which is left out, takes much of r²SCAN+rVV10's gap, so the real masses may be far from these, and even several times lighter.", "Two bands of one spin meet at the conduction bottom, to within 5 meV.", "Holes, whose edge lies at a point near k = (0.66, −0.33, 0.26): 8.50 mₑ in the ab plane and 410 along c, with a harmonic mean of 12.6. Their density-of-states mass, with all bands and valleys, is 9.78 mₑ. At the edge's own wavevector, the next band of its spin lies 0.48 eV lower. Among the states within 0.1 eV of the edge, that vertical distance falls to about 0.35 eV.", "HSE06 puts the conduction bottom at L, so the electrons' masses may differ from these.", "HSE06 puts the valence top at H, so the holes' masses may differ from these.", "The gap of these bands, 0.45 eV, is well under HSE06's, 1.49, so their edges may be other states than the real ones, or have other shapes."], "on_the_method": {"known_error": "We have no test on magnets or on bands as narrow as its electrons' and holes', whose masses depend strongly on the functional, and whose real carriers often hop as small polarons."}}, "run_times": {"this_property": ["r²SCAN+rVV10 single point with band energies, 5 runs (18 atoms, 75 k-points, spin-polarised): from 18 s (bands at 2 k-points) to 3.1 min (bands at 320 k-points) on 16 vCPUs (Intel Xeon), summing to 8.0 min.", "BoltzTraP2, band interpolation and Boltzmann transport (18 atoms, 8 bands, 53 irreducible k-points): 2 s on 4 vCPUs (AMD EPYC).", "Together these used 2.1 vCPU-hours."]}}